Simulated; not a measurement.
{"formula": "Y3PtSn3", "space_group": "C2/m", "property": "orbital make-up of the electronic states", "method": {"name": "r²SCAN, with Löwdin's projections of the states", "program": "our DFT code", "known_error": "In our tests on 61 crystals, our DFT code and VASP agreed within 0.05 eV on a centre and 1 point on a share nine times in ten, but another choice of orbitals often changes a share by 10 to 60% of itself, and typically moves a centre by 0.1 eV, or by 0.3 for an early metal's d and 0.7 for a metal's p."}, "notes": ["Our DFT code projects the states on free atoms' orbitals, made orthogonal by Löwdin's method, and our own script averages over energy, so counts and shares are approximate.", "A shell's centre is the mean energy of the middle 80% of its filled states, over all its element's atoms, and its marks are the means around their 10% and 90% points. Its count includes its share of the bonds, so a formally empty shell has one too.", "Energies are from the Fermi level, and states are counted down to −12 eV, or −17 for Y 4d, Sn 5s and Sn 5p. A shell may have gaps between its marks, so its centre is a mean and needn't be a level. Weight in a distant band can pull a mark far out, and the centre too.", "Densities of states are of both spins, and are converged to about 5%, except beside narrow peaks and in dips. Those at the Fermi level are averaged over about 0.1 eV, so beside a steep edge they take in its tail.", "The rest of the states lies in shells that aren't named, such as most elements' outer s, or in no orbital, as between the atoms. Most metals' empty p shells aren't projected on, so their neighbours' counts and shares take in part of that weight.", "The d shell of Y is wide enough to take in part of the neighbours' states, so its weight in the filled states and at the Fermi level can be too high.", "These states are calculated without spin–orbit coupling, which would split Pt 5d and Sn 5p."], "structure": {"cell": {"a": 11.121, "b": 4.505, "c": 14.937, "beta": 109.59}, "sites": [["Y", "4i", 0.0235, 0, 0.3791], ["Y", "4i", 0.0974, 0, 0.9232], ["Y", "4i", 0.2384, 0, 0.2356], ["Pt", "4i", 0.2546, 0, 0.6177], ["Sn", "4i", 0.3553, 0, 0.465], ["Sn", "4i", 0.3703, 0, 0.9237], ["Sn", "4i", 0.4782, 0, 0.7667]], "relaxed_in": "r²SCAN", "starting_structure": "a calculated one from the Alexandria database"}, "values": {"filled_shells": {"Y 4d": {"electrons_per_atom": 2.1, "centre_eV": -2.05, "lower_mark_eV": -6.4, "upper_mark_eV": -0.2}, "Pt 5d": {"electrons_per_atom": 9.0, "centre_eV": -3.59, "lower_mark_eV": -4.7, "upper_mark_eV": -2.1}, "Sn 5s": {"electrons_per_atom": 1.3, "centre_eV": -7.79, "lower_mark_eV": -9.4, "upper_mark_eV": -3.9}, "Sn 5p": {"electrons_per_atom": 3.0, "centre_eV": -2.69, "lower_mark_eV": -5.6, "upper_mark_eV": -0.8}}, "states_at_the_fermi_level_per_eV_per_atom": 0.53, "mean_states_per_eV_per_atom_in_ranges_from_the_fermi_level": {"−1.5 to 0 eV": 0.54, "−0.3 to 0 eV": 0.73, "0 to 0.3 eV": 0.39, "0 to 1.5 eV": 0.46}, "shares_at_the_fermi_level_percent": {"Y 4d": 61, "Sn 5p": 25, "Pt 5d": 6, "Sn 5s": 1, "the rest": 6}, "states_at_the_fermi_level_per_eV_per_atom_of_its_element": {"Y 4d": 0.76, "Pt 5d": 0.22, "Sn 5s": 0.018, "Sn 5p": 0.31}}, "ground_state": {"method": "r²SCAN", "program": "our DFT code", "energy_above_hull_meV_per_atom": 27, "magnetic_order": "none"}, "notes_on_the_results": {"notes": ["Within 1.5 eV of the Fermi level the density of states, per eV and atom and averaged over about 0.1 eV, is highest (0.78) at −0.25 eV. It stays above half of that from −0.68 to +0.13 eV. Within 1.5 eV of the Fermi level it is lowest (0.27) at −0.80 eV."]}, "run_times": {"this_property": ["Our DFT code, r²SCAN single point with density of states (14 atoms, 9×9×9 k-mesh, 16×16×16 k-mesh for the density of states): 4.5 min on 16 vCPUs (AMD EPYC)."]}}